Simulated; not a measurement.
{"formula": "SrCuMnS3", "space_group": "P2_1/m", "property": "plasma frequency and Fermi velocity", "method": {"name": "r²SCAN", "program": "The DFT code and BoltzTraP2 26.3.1", "known_error": "In our tests on 28 metals, its plasma frequencies missed the measured ones by 13% in the median and were mostly too high, most of all in the magnets Fe and FeSn, at 1.7 and 2.6 times the measured."}, "notes": ["BoltzTraP2 interpolated the bands from 735 irreducible k-points. The sums over the Fermi surface are at 300 K, without spin–orbit coupling. The plasma frequency is Drude's, unscreened. All electrons are taken to have one mean free path λ, which isn't calculated. Correlations that make electrons heavier are left out.", "These are the figures of the magnetic order that is given, and can change much with that order.", "The remaining notes are on the crystal's structure and ground state.", "Without a U, r²SCAN can turn an insulating sulfide or selenide with moments into a metal, as r²SCAN did GaV₄S₈ in our tests, though most such metals had no gap in HSE06 either.", "r²SCAN can give a metal moments that are too large, or that the real one lacks, and can choose the wrong order."], "caution": "The crystal's structure or ground state is in some doubt; see the notes after the results.", "values": {"plasma_frequency_eV": 1.53, "rms_fermi_velocity_1e5_m_per_s": 2.06, "resistivity_times_mean_free_path_1e-16_ohm_m2": 46.8, "lowest_plasma_frequency_eV": 1.35, "highest_plasma_frequency_eV": 1.72, "resistivity_times_mean_free_path_along_best_axis_1e-16_ohm_m2": 36.7, "resistivity_times_mean_free_path_along_worst_axis_1e-16_ohm_m2": 55.2, "spin_polarisation_of_current_percent": 98}, "structure": {"cell": {"a": 3.826, "b": 9.414, "c": 6.635, "beta": 105.19}, "sites": [["Sr", "2e", 0.2686, 0.25, 0.5027], ["Cu", "2e", 0.543, 0.25, 0.065], ["Mn", "2a", 0, 0, 0], ["S", "2e", 0.9489, 0.25, 0.8685], ["S", "4f", 0.342, 0.5497, 0.7364]], "relaxed_in": "r²SCAN", "starting_structure": "a calculated one from the Alexandria database"}, "ground_state": {"method": "r²SCAN", "program": "dft", "energy_above_hull_meV_per_atom": 59, "magnetic_order": "ferromagnetic", "kind_of_order_is_decided_in_this_method": false}, "notes_on_the_results": {"notes": ["The plasma frequency is 1.72 eV at 2° from a, 1.50 along b and 1.35 at 2° from the normal to the ab plane, with a root mean square of 1.53.", "The resistivity times λ is 36.7 × 10⁻¹⁶ Ω m² at 7° from a, 53.3 along b and 55.2 at 7° from the normal to the ab plane, with a harmonic mean of 46.8.", "The mean plasma frequency is 1.52 eV for the majority spin and 0.16 eV for the minority spin, which add in squares. In these sums the two spins have 0.40 and 0.01 states per eV and atom, with root-mean-square velocities of 2.07 and 1.53 × 10⁵ m/s. With one relaxation time, the current's spin polarisation is 98%, in favour of the majority spin.", "The remaining notes are on the crystal's structure and ground state.", "The magnetic order is undecided, since the lowest states are too close to rank with confidence."]}, "run_times": {"this_property": ["r²SCAN single point with band energies, 6 runs (12 atoms, 512 k-points, spin-polarised): from 35 s (bands at 108 k-points) to 71 s (bands at 286 k-points) on 16 vCPUs, summing to 4.8 min.", "BoltzTraP2, band interpolation and Boltzmann transport, 3 runs (12 atoms, 12 bands): from 3 s (108 irreducible k-points) to 5 s (735 irreducible k-points) on 4 vCPUs (AMD EPYC), summing to 12 s.", "Together these used 78 vCPU-minutes."]}}